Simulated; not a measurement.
{"formula": "ZnIrTaO6", "space_group": "P4_2nm", "property": "electric field gradients and quadrupole couplings", "method": {"name": "r²SCAN", "program": "dft", "known_error": "These runs use the DFT code's usual PAW data, as the ground state did."}, "notes": ["The gradients are for atoms at rest. Vzz is the tensor's principal value of largest size. A coupling is the size of eQVzz/h, for the isotope's tabulated quadrupole moment Q (Stone, IAEA, INDC(NDS)-0833, 2021). A site's number counts its element's sites in the structure's order.", "Spin–orbit coupling is left out, which can move the gradients at and beside Ir and Ta. In our tests it moved some heavy elements' by next to nothing, and Bi's in Bi₂Se₃ by over half.", "The gradients are those of the magnetic state, whose order, uneven filling of the orbitals or slight distortion can give a site a gradient or an asymmetry that the structure's symmetry forbids. Where it makes a site's atoms differ, the largest is given. An NQR line leaves out the hyperfine field of that order, which would split it.", "The gradient at Ir depends on how its open d shell is filled, which spin–orbit coupling, left out here, can change. In our tests on four salts of Fe with nearly degenerate d orbitals, the splittings were mostly 1.6 to 3 times too large.", "The remaining notes are on the crystal's structure and ground state.", "The magnetic orders were compared without spin–orbit coupling, which is strong on Ir, and can change which is lowest.", "r²SCAN can choose the wrong magnetic order, or give one to a crystal that really has none."], "caution": "The crystal's structure or ground state is in some doubt; see the notes after the results.", "structure": {"cell": {"a": 4.644, "c": 9.282}, "sites": [["Zn", "2a", 0, 0, 0], ["Ir", "2a", 0, 0, 0.3325], ["Ta", "2a", 0, 0, 0.6649], ["O", "4c", 0.1905, 0.1905, 0.4996], ["O", "4c", 0.1996, 0.1996, 0.1742], ["O", "4c", 0.2091, 0.2091, 0.823]], "relaxed_in": "r²SCAN", "starting_structure": "a calculated one from the Alexandria database"}, "values": {"sites": {"Zn": {"Vzz_1e21_V_per_m2": -3.62, "asymmetry": 0.72, "isotope": "67Zn", "quadrupole_coupling_size_MHz": 10.7, "highest_NQR_line_MHz": 2.96}, "Ir": {"Vzz_1e21_V_per_m2": 22.7, "asymmetry": 0.15, "Vzz_axis": "at right angles to c (towards a neighbouring O)", "isotope": "191Ir", "quadrupole_coupling_size_MHz": 448, "highest_NQR_line_MHz": 225}, "Ta": {"Vzz_1e21_V_per_m2": 15.4, "asymmetry": 0.56, "isotope": "181Ta", "quadrupole_coupling_size_MHz": 1180, "highest_NQR_line_MHz": 245}, "O1": {"Vzz_1e21_V_per_m2": 7.89, "asymmetry": 0.16, "isotope": "17O", "quadrupole_coupling_size_MHz": 4.88, "highest_NQR_line_MHz": 1.46}, "O2": {"Vzz_1e21_V_per_m2": 7.43, "asymmetry": 0.32, "isotope": "17O", "quadrupole_coupling_size_MHz": 4.6, "highest_NQR_line_MHz": 1.35}, "O3": {"Vzz_1e21_V_per_m2": 7.08, "asymmetry": 0.55, "isotope": "17O", "quadrupole_coupling_size_MHz": 4.38, "highest_NQR_line_MHz": 1.25}}}, "ground_state": {"method": "r²SCAN", "program": "dft", "energy_above_hull_meV_per_atom": 70, "magnetic_order": "antiferromagnetic"}, "notes_on_the_results": {"notes": ["By Löwdin's projections in the DFT code, Ir's d orbitals hold 6.73 electrons, and dxy + dx²−y² − (dxz + dyz)/2 − dz² is +0.49, with z along the axis of Vzz. These counts move charge from anions to cations, so they compare only between sites with like neighbours, and to about 0.03 electron. A positive imbalance makes Vzz more positive, but uneven p orbitals, which aren't counted, often outweigh it.", "The gradient at Ir is less sure than the known error says.", "The remaining notes are on the crystal's structure and ground state.", "Without a U, the gap in r²SCAN of a compound with moments on an open d shell can be several times too narrow.", "By the formula's charges, its Ir has four 5d electrons, and in an octahedron spin–orbit coupling usually leaves such an ion with no moment (J = 0). So the real crystal may well have no moments on Ir, and no order of them. In our tests K₂OsBr₆ and Ba₂YIrO₆ kept their moments even with the coupling, though both are really non-magnetic (Warzanowski et al., doi:10.1103/PhysRevB.108.125120, 2023; and Hammerath et al., arXiv:1707.06027, 2017).", "We don't give the band gap with spin–orbit coupling, which is in doubt."]}, "run_times": {"this_property": ["r²SCAN single point with electric field gradients (36 atoms, 243 k-points, spin-polarised): 35 s on 16 vCPUs (Intel Xeon).", "r²SCAN single point (36 atoms, 243 k-points, spin-polarised): 64 s on 16 vCPUs (AMD EPYC).", "Together these used 26 vCPU-minutes."]}}